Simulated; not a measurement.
{"formula": "BaPd5Ga3", "space_group": "Cmcm", "property": "Bader charges", "method": {"name": "r²SCAN, with Bader's analysis of the density", "program": "our DFT code", "known_error": "In our tests on over 100 crystals, our DFT code's and VASP's mean charges of an element differed by 0.01 e in the median, and by about 0.3 e at most, in perchlorates, where our DFT code's match a calculation with all the electrons."}, "notes": ["Sites are numbered by element in the order of the structure's list, and are given only where an element's atoms differ by 0.05 e or more.", "A Bader charge is not an oxidation state: in a salt it's usually smaller, and in an alloy it also counts how the atoms share the space.", "Our own script averages the atoms' charges, and gives any maximum of the density on a bond between two like atoms of a non-metal or metalloid to those atoms.", "Electrons between the atoms, as in an electride, count as an atom's unless the density has a maximum there."], "values": {"mean_charges_e": {"Ba": 1.32, "Pd": -0.51, "Ga": 0.41}, "charges_of_unlike_sites_e": {"Pd1": -0.39, "Pd2": -0.52, "Pd3": -0.56, "Ga1": 0.37, "Ga2": 0.43}, "mean_basin_volumes_Å3": {"Ba": 26.7, "Pd": 19.8, "Ga": 14.9}}, "structure": {"cell": {"a": 4.077, "b": 13.07, "c": 12.778}, "sites": [["Ba", "4c", 0, 0.1725, 0.25], ["Pd", "4a", 0, 0, 0], ["Pd", "8f", 0, 0.1962, 0.5677], ["Pd", "8f", 0, 0.4521, 0.1431], ["Ga", "4c", 0, 0.9026, 0.25], ["Ga", "8f", 0, 0.3805, 0.5365]], "relaxed_in": "r²SCAN", "starting_structure": "a calculated one from the Alexandria database"}, "ground_state": {"method": "r²SCAN", "program": "our DFT code", "energy_above_hull_meV_per_atom": 50, "magnetic_order": "none"}, "run_times": {"this_property": ["Our DFT code, r²SCAN single point with Bader charges (18 atoms, 288 k-points): 48 s on 16 vCPUs (Intel Xeon)."]}}